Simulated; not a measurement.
{"formula": "Sb7O5F11", "space_group": "C2", "property": "relaxed structure and formation energy", "method": {"name": "r²SCAN", "program": "our DFT code", "known_error": "On oxides and halides in our tests, it missed measured formation enthalpies by 0.07 eV per atom and volumes by 1% on average. Its competing phases and elements may have used any of our builds. Put on one zero, their energies agreed within 0.13 meV per atom in nine of ten, but about one magnetic run in fifty ended in another state."}, "notes": ["A learned potential took the relaxation's first steps, and DFT finished it. No distortion of lower symmetry was looked for, except any that an order of spins or orbitals brings, so the crystal may be unstable against one.", "The values with spin–orbit coupling rest on a further run, with no atom moved. All the others leave it out. In our tests on six compounds, our DFT code and VASP differed by 0.01 eV per atom on average in the coupling's effect on the formation energy.", "The hull is built from a list of measured and predicted phases of these elements, in the same method. Most of those were relaxed by a learned potential and then loosely by DFT, which in a few left the potential's cell as it was.", "A label such as Sb1 counts that element's sites, in the structure's order.", "The formation energy is relative to rhombohedral Sb, O₂ molecules and F₂ molecules.", "The gap in r²SCAN is typically 20 to 30% too narrow, by our tests."], "caution": "Some of these results are doubtful; see the notes after them.", "values": {"formation_energy_eV_per_atom": -2.093, "energy_above_hull_meV_per_atom": 24, "cohesive_energy_eV_per_atom": 3.91, "band_gap_eV": 4.31, "gap_is_direct": true, "least_direct_gap_eV": 4.31, "density_g_per_cm3": 5.16, "volume_Å3_per_atom": 15.97, "magnetic_order": "none", "formation_energy_with_spin_orbit_eV_per_atom": -2.08, "band_gap_with_spin_orbit_eV": 4.27, "least_direct_gap_with_spin_orbit_eV": 4.27, "dimensions_of_bonding": 3, "is_polar": true, "nearest_neighbours_Å": {"Sb–F": 1.95, "Sb–O": 2.0}, "neighbours": {"Sb1": "4 O (2 at 2.01 and 2 at 2.22 Å) [SbO₄, all to one side, with angles of 74, 84, 100 and 145°]", "Sb2": "2 F at 1.96 and 2.31 Å and 3 O (1 at 2.01, 1 at 2.23 and 1 at 2.67 Å)", "Sb3": "4 F (1 at 1.96, 1 at 2.25 and 2 at 2.71 to 2.79 Å) and 2 O at 2.00 and 2.15 Å [1 more F at 2.93 Å]", "Sb4": "3 F (2 at 1.95 and 1 at 2.24 Å) and 1 O at 2.09 Å [SbF₃O, all to one side, with angles of 78 to 159°; 1 more F at 2.85 Å]", "O1": "4 Sb (2 at 2.00 and 2 at 2.67 Å, the nearest two 137° apart)", "O2 and O3": "3 Sb at 2.01 to 2.23 Å", "F1 and F3": "2 Sb at 2.24 to 2.31 Å (131 to 133° apart)", "F2 and F6": "2 Sb (1 at 1.95 to 1.96 and 1 at 2.71 to 2.79 Å) (116 to 122° apart)", "F4 and F5": "1 Sb at 1.95 to 1.96 Å"}, "shortest_distances_of_other_pairs_Å": {"Sb–Sb": 3.39}, "lowest_mixture_of_other_formulas": [{"formula": "Sb3O2F5", "space_group": "P2/c", "share_of_atoms": 0.87, "formation_energy_eV_per_atom": -2.148, "structure_is_from": "the Materials Project"}, {"formula": "SbOF", "space_group": "Pnma", "share_of_atoms": 0.13, "formation_energy_eV_per_atom": -1.909, "structure_is_from": "the Materials Project"}], "energy_above_that_mixture_meV_per_atom": 24}, "structure": {"cell": {"a": 14.821, "b": 5.618, "c": 9.091, "beta": 103.9}, "sites": [["Sb", "2a", 0, 0, 0], ["Sb", "4c", 0.0687, 0.3197, 0.7304], ["Sb", "4c", 0.1062, 0.8945, 0.4253], ["Sb", "4c", 0.2072, 0.3289, 0.1603], ["O", "2b", 0, 0.0256, 0.5], ["O", "4c", 0.0376, 0.1176, 0.2405], ["O", "4c", 0.0996, 0.2308, 0.9764], ["F", "2b", 0, 0.491, 0.5], ["F", "4c", -0.0031, 0.5924, 0.2108], ["F", "4c", 0.1533, 0.8226, 0.676], ["F", "4c", 0.1774, 0.1854, 0.4912], ["F", "4c", 0.2116, 0.7259, 0.9669], ["F", "4c", 0.2096, -0.0027, 0.2244]], "relaxed_in": "r²SCAN", "before_relaxation": {"source": "a guess, made by putting other elements into another crystal's structure, and relaxing or resizing it with learned potentials", "space_group": "C2", "cell": {"a": 14.159, "b": 5.679, "c": 9.037, "beta": 99.51}, "sites": [["Sb", "2a", 0, 0, 0], ["Sb", "4c", 0.068, 0.3484, 0.7345], ["Sb", "4c", 0.1105, 0.9566, 0.4343], ["Sb", "4c", 0.2016, 0.3599, 0.1502], ["O", "2b", 0, 0.1496, 0.5], ["O", "4c", 0.0358, 0.1226, 0.2308], ["O", "4c", 0.1033, 0.2417, 0.9692], ["F", "2b", 0, 0.6868, 0.5], ["F", "4c", 0.0217, 0.5892, 0.2052], ["F", "4c", 0.1487, 0.9652, 0.6833], ["F", "4c", 0.1752, 0.2726, 0.4599], ["F", "4c", 0.1984, 0.7698, 0.968], ["F", "4c", 0.2236, 0.0367, 0.2241]]}}, "notes_on_the_results": {"notes": ["The crystal's relaxation moved far from the starting structure.", "Through its 1 to 4 O and 0 to 4 F, each Sb shares edges with 0 to 3 Sb, and corners with 3 to 6 Sb (Sb–O/F–Sb 108 to 137°).", "No moments survive from a start with parallel spins.", "The band gap is direct, at the zone-boundary point k = (1, 0, −0.5). The valence bands are as high at a point near k = (1, 0.16, −0.5), to within 0.01 eV. Here k is in the reciprocal axes of the conventional cell."]}, "run_times": {"relaxation_and_ground_state": ["The learned potential PET-MAD, first guess at the structure, which DFT may not use (23 atoms): 13 s on 4 vCPUs (AMD EPYC).", "Our DFT code, r²SCAN single point, 2 runs (23 atoms): 11 s (16 k-points) and 36 s (30 k-points, spin-polarised) on 4 vCPUs (AMD EPYC).", "Our DFT code, r²SCAN single point (23 atoms, 120 k-points): 14 s on 16 vCPUs (AMD EPYC).", "Our DFT code, r²SCAN relaxation (23 atoms, 30 k-points, 14 steps): 32 s on 16 vCPUs (AMD EPYC).", "Our DFT code, r²SCAN single point with band energies, 2 runs (23 atoms, 30 k-points): 12 s (bands at 19 k-points) and 28 s (bands at 66 k-points) on 16 vCPUs (AMD EPYC).", "Our DFT code, r²SCAN+SOC single point with band energies (23 atoms, 16 k-points, bands at 11 k-points): 21 s on 16 vCPUs (AMD EPYC).", "Together these used 33 vCPU-minutes."]}}